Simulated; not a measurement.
{"film": "amorphous Ta₂O₅", "guest": "Sb", "method": "Plane-wave PAW DFT in our DFT code, at Γ, in fixed periodic cells with one added atom of the guest. Many starts were proposed by a learned potential, and r²SCAN found every structure here, with a cutoff of 330 eV, coarse grids and a held total spin. Energies are single points at those structures, with a free spin and the program's search for lower electronic states, in r²SCAN, r²SCAN+rVV10 and PBEsol at 570 eV, and in HSE06 and DD-PBE0 at 510 eV. (The cutoffs are smooth, and the program's warnings quote their upper ends, 10% higher.) Another method may prefer another site, spin or path than r²SCAN's. DD-PBE0 is PBE0 with 1/ε∞ of exact exchange, here 0.23. A full shell with a wide gap was tested for a magnetic state only in r²SCAN. There is no spin–orbit coupling, and no thermal or zero-point term. A cell's highest filled and lowest empty Kohn–Sham levels are given where they lie at the guest, shifted for its images, which can put them outside the gap.", "cells": "The film is modelled by 6 periodic cells, with no surface, which were chosen from 8 for a low energy and a wide gap. First the learned potential PET-MAD-S 1.6 quenched them from the melt at a median rate of about 70 K/ps, with springs to keep hot anions from pairing. r²SCAN, in an earlier build of our DFT code, then aged each by keeping whichever of over 100 local disturbances lowered it, and r²SCAN+rVV10 relaxed it to zero stress. This record uses 3 of them.", "check_against_measurements": "We found no measured energy of solution or charge level to check these against. Ten ions' bonds in silica, two silicate glasses and As₂Se₃ were a mean of 3.7% from those in X-ray absorption, and mostly too long, which missed our mark of 3%. The measured ions have compensating charges nearby, which these lack, and six are in a glass of another composition.", "known_errors": "Cells scatter by a median 0.14 eV, and in 10 trials another seed's first search moved the stablest energy by a mean of 0.15 eV (each about 6% of a typical one), and at worst by 0.65 eV. In cells four times as large, 9 energies at charge +1 moved by a mean of 0.02 eV (about 1%), 16 at +2 by 0.10 eV (2%), and 10 at higher charges by 0.25 eV (5%), and at worst by 0.53 eV. About a tenth of charged sites have a potential that is centred away from the guest, and can be further off. VASP's r²SCAN, at the same structures, differed from 21 energies of solution by a mean of 0.04 eV (1.5%). A search twice as hard found a site over 0.1 eV lower for 16 of 81 charges, and ended that much higher for 3. Real films have rarer and deeper sites, and other defects, than a few small cells do, and their density may differ.", "film_alone": {"atoms_in_a_cell": {"O": 75, "Ta": 30}, "density_g_per_cm3": 7.82, "r²SCAN_permittivity_at_Γ_as_a_median_of_three_cells": {"static": 22.33, "optical": 4.35}, "gap_at_Γ_eV": {"r²SCAN": 3.74, "r²SCAN+rVV10": 3.73, "PBEsol": 3.27, "HSE06": 4.81, "DD-PBE0": 5.39}}, "definitions": "An energy of solution is that of moving one atom from its own crystal (rhombohedral Sb, relaxed in each semilocal method on a dense mesh), or from the vacuum, to the lowest site found in a cell. Any electrons go to or from the middle of that method's gap. A real contact sets another Fermi level, and each eV higher adds the charge × 1 eV, so a negative energy needn't mean that the metal dissolves. A charge is the whole cell's, and needn't be the guest's oxidation state. Its images are corrected by Kumagai and Oba's scheme. Charges from −1 to +5 were tried. A learned potential relaxed over 100 starts in a cell, in its voids and its bonds, and at each charge r²SCAN relaxed the lowest few and some others. In cell 1 r²SCAN also started from low sites found there for Mo, Zn and Ir. In cell 2 r²SCAN also started from low sites found there for In, Au and Mn. In cell 3 r²SCAN also started from low sites found there for Sc, W and Ru. The guest replaces no atom, so a slow reaction with the film could end lower. A charge has values only if r²SCAN leaves no loose electron, hole or spin in the film in at least half of the cells, though the film's own bonds may take up or give a pair of electrons. A level under 0 or over the gap lies in a band. Two of the film's atoms count as bonded up to 0.33 Å over their covalent radii's sum, unless both are Si, Ge, B or P and they share two or more N, O or C neighbours. A bond is listed as broken or made only if their distance also changes by over 0.5 Å, and a metal's contacts with metals, Si or Ge aren't listed.", "stablest_charge_at_mid-gap": {"r²SCAN": "+3", "r²SCAN+rVV10": "+3", "PBEsol": "+3", "HSE06": "+3", "DD-PBE0": "+3"}, "its_mean_energy_of_solution_eV": {"from_its_crystal": {"r²SCAN": -0.81, "r²SCAN+rVV10": -1.08, "PBEsol": -0.86}, "from_the_free_atom": {"r²SCAN": -3.35, "r²SCAN+rVV10": -3.87, "PBEsol": -3.96, "HSE06": -3.73, "DD-PBE0": -3.72}}, "references'_moments_μB": {"the_free_atom": 3.0}, "mean_charge_levels_over_the_valence_edge_eV": {"r²SCAN": {"+5/+3": 1.24, "+3/+1": 2.87, "+1/−1": 3.16}, "r²SCAN+rVV10": {"+5/+3": 1.22, "+3/+1": 2.86, "+1/−1": 3.14}, "PBEsol": {"+5/+3": 0.94, "+3/+1": 2.57, "+1/−1": 2.88}, "HSE06": {"+5/+3": 1.97, "+3/+1": 3.62, "+1/−1": 3.96}, "DD-PBE0": {"+5/+3": 2.24, "+3/+1": 3.9, "+1/−1": 4.23}}, "methods_agree_on": {"the_stablest_charge": true, "the_sign_from_its_crystal": true, "the_sign_from_the_free_atom": true}, "by_charge": {"−1": {"mean_from_its_crystal_eV": {"r²SCAN": 3.77, "r²SCAN+rVV10": 3.45, "PBEsol": 3.5}, "mean_from_the_free_atom_eV": {"r²SCAN+rVV10": 0.66, "PBEsol": 0.4, "HSE06": 1.8, "DD-PBE0": 1.74}, "r²SCAN_lowest_sites": {"cell 1": {"charge_correction_in_that_eV": 0.05, "film's_bonds_changed": {"broken": {"Ta–O": 2}, "made": {"Ta–O": 2}}, "neighbours_Å": "O 2.19, Ta 2.79, Ta 2.86", "guest's_Bader_charge_e": 0.14, "cell's_moment_μB": 0, "highest_filled_level": {"over_the_film's_valence_edge_eV": 2.46, "share_on_the_guest": 0.44}, "atoms_within_3.6_Å_of_the_guest_xyz": "O -1.61 0.15 1.48; Ta 0.98 -2.59 0.37; Ta -0.74 -1.11 -2.53; O -1.11 2.64 0.71; O 2.58 -1.55 -0.44; O -2.47 -0.46 -1.75; Ta -0.68 1.84 2.35; O 0.68 -2.44 -1.82; O 1.11 1.42 2.70; O -0.05 0.44 -3.22; O 1.32 -2.15 2.11; O 0.15 2.82 -1.77; O 2.71 2.00 0.31; O -0.72 -3.33 0.54"}, "cell 2": {"from_its_crystal_eV": 3.62, "charge_correction_in_that_eV": 0.08, "film's_bonds_changed": {"broken": {"Ta–O": 4}, "made": {"Ta–O": 4}}, "neighbours_Å": "O 2.13, Ta 3.05", "guest's_Bader_charge_e": 0.4, "cell's_moment_μB": 0}, "cell 3": {"from_its_crystal_eV": 3.67, "charge_correction_in_that_eV": 0.07, "film's_bonds_changed": {"made": {"Ta–O": 1}}, "neighbours_Å": "O 2.06, Ta 2.83, Ta 2.92, Ta 2.97", "guest's_Bader_charge_e": 0.04, "cell's_moment_μB": 0, "highest_filled_level": {"over_the_film's_valence_edge_eV": 2.15, "share_on_the_guest": 0.41}, "atoms_within_3.6_Å_of_the_guest_xyz": "O -0.57 -1.33 1.46; Ta 0.52 -1.06 -2.57; O -1.26 -1.65 -1.92; O 0.34 0.78 -2.78; Ta -0.31 2.48 1.51; Ta 2.77 -1.04 0.16; Ta 0.81 -0.54 2.87; O 2.40 -0.79 -1.70; O 0.34 1.31 2.86; O -2.08 1.94 1.49; O 1.44 2.90 0.60; O 2.25 -1.39 1.97; O -0.71 3.30 -0.35; O 3.26 0.82 0.52"}}}, "0": {"mean_from_its_crystal_eV": {"r²SCAN": 2.79, "r²SCAN+rVV10": 2.48, "PBEsol": 2.67}, "mean_from_the_free_atom_eV": {"r²SCAN": 0.25, "r²SCAN+rVV10": -0.31, "PBEsol": -0.43, "HSE06": 0.6, "DD-PBE0": 0.57}, "r²SCAN_lowest_sites": {"cell 1": {"from_its_crystal_eV": 2.85, "film's_bonds_changed": "none", "neighbours_Å": "O 2.21, Ta 2.82", "guest's_Bader_charge_e": 0.59, "cell's_moment_μB": 1.0, "guest's_Hirshfeld_moment_μB": 0.72, "highest_filled_level": {"over_the_film's_valence_edge_eV": 2.63, "share_on_the_guest": 0.61}}, "cell 2": {"from_its_crystal_eV": 2.68, "film's_bonds_changed": {"broken": {"Ta–O": 2}, "made": {"Ta–O": 1}}, "neighbours_Å": "O 2.05, O 2.10, O 2.53", "guest's_Bader_charge_e": 1.26, "cell's_moment_μB": 1.0, "atoms_within_3.6_Å_of_the_guest_xyz": "O -1.48 1.27 -0.64; O -1.30 -0.38 1.60; O 0.62 -2.25 0.97; Ta -1.46 -2.26 0.95; O 1.58 -0.72 -2.29; O 0.62 2.79 -0.38; O -2.81 -1.09 -0.41; O -1.02 2.15 2.32; O 1.53 0.78 2.94; O 3.03 1.49 0.46; O -0.99 -1.08 -3.08; O -1.17 -3.27 -0.73; O 3.45 -0.76 -0.54"}, "cell 3": {"from_its_crystal_eV": 2.83, "film's_bonds_changed": "none", "neighbours_Å": "O 2.21, O 2.38, Ta 2.79", "guest's_Bader_charge_e": 0.53, "cell's_moment_μB": 1.0, "guest's_Hirshfeld_moment_μB": 0.66, "highest_filled_level": {"over_the_film's_valence_edge_eV": 2.09, "share_on_the_guest": 0.42}, "lowest_empty_level": {"over_the_film's_valence_edge_eV": 3.23, "share_on_the_guest": 0.45}, "atoms_within_3.6_Å_of_the_guest_xyz": "O -0.13 -2.13 -0.58; O 1.17 1.74 1.11; Ta 1.99 -0.27 1.94; O 1.82 -1.99 1.19; O -2.55 -0.53 -1.63; O -1.01 3.00 -0.46; O -0.04 -1.18 -3.10; O -3.09 1.10 0.59; Ta 0.03 3.17 1.08; Ta -1.52 -2.02 -2.21; O -1.31 2.10 2.39; O 0.84 0.56 3.33; O 3.42 0.22 0.66; Ta 0.66 -3.49 0.56"}}}, "+1": {"mean_from_its_crystal_eV": {"r²SCAN": 1.19, "r²SCAN+rVV10": 0.91, "PBEsol": 1.01}, "mean_from_the_free_atom_eV": {"r²SCAN": -1.35, "r²SCAN+rVV10": -1.88, "PBEsol": -2.09, "HSE06": -1.3, "DD-PBE0": -1.32}, "r²SCAN_lowest_sites": {"cell 1": {"from_its_crystal_eV": 1.26, "charge_correction_in_that_eV": 0.05, "film's_bonds_changed": "none", "neighbours_Å": "O 2.09, O 2.17, O 2.61", "guest's_Bader_charge_e": 1.07, "cell's_moment_μB": 0, "highest_filled_level": {"over_the_film's_valence_edge_eV": 2.39, "share_on_the_guest": 0.45}}, "cell 2": {"from_its_crystal_eV": 1.04, "charge_correction_in_that_eV": 0.02, "film's_bonds_changed": {"broken": {"Ta–O": 2}, "made": {"Ta–O": 1}}, "neighbours_Å": "O 2.06, O 2.10, O 2.51", "guest's_Bader_charge_e": 1.25, "cell's_moment_μB": 0, "atoms_within_3.6_Å_of_the_guest_xyz": "O -1.46 1.30 -0.64; O -1.33 -0.36 1.59; O 0.60 -2.23 0.97; Ta -1.48 -2.24 0.94; O 1.56 -0.72 -2.29; O 0.68 2.84 -0.43; O -2.80 -1.09 -0.44; O -1.03 2.17 2.32; O 1.52 0.81 2.94; O -1.03 -1.04 -3.08; O 3.07 1.44 0.52; O -1.19 -3.25 -0.73; O 3.42 -0.77 -0.54"}, "cell 3": {"from_its_crystal_eV": 1.26, "charge_correction_in_that_eV": 0.06, "film's_bonds_changed": {"made": {"Ta–O": 1}}, "neighbours_Å": "O 2.03, O 2.05, Ta 2.96", "guest's_Bader_charge_e": 1.03, "cell's_moment_μB": 0, "highest_filled_level": {"over_the_film's_valence_edge_eV": 1.89, "share_on_the_guest": 0.4}, "atoms_within_3.6_Å_of_the_guest_xyz": "O 0.93 -1.33 1.22; O 0.23 -1.13 -1.69; O -0.51 2.28 1.32; O -2.31 -1.03 -1.21; Ta -2.80 -0.68 0.69; Ta 1.31 2.54 1.06; O 1.97 1.07 2.12; O -1.71 -1.64 1.99; O 2.97 -0.60 -1.19; O -2.22 0.90 2.30; O -3.12 1.22 -0.03; Ta -0.17 -2.73 2.21; Ta -1.45 -1.42 -2.87; O 0.85 3.34 -0.72; Ta 1.96 -0.92 -2.84"}}}, "+2": {"mean_from_its_crystal_eV": {"r²SCAN": 0.42, "r²SCAN+rVV10": 0.14, "PBEsol": 0.3}, "mean_from_the_free_atom_eV": {"r²SCAN": -2.12, "r²SCAN+rVV10": -2.65, "PBEsol": -2.8, "HSE06": -2.27, "DD-PBE0": -2.27}, "r²SCAN_lowest_sites": {"cell 1": {"from_its_crystal_eV": 0.41, "charge_correction_in_that_eV": 0.23, "film's_bonds_changed": "none", "neighbours_Å": "O 2.06, O 2.10, O 2.61, O 2.63", "guest's_Bader_charge_e": 1.47, "cell's_moment_μB": 1.0, "guest's_Hirshfeld_moment_μB": 0.6, "highest_filled_level": {"over_the_film's_valence_edge_eV": 1.86, "share_on_the_guest": 0.52}, "atoms_within_3.6_Å_of_the_guest_xyz": "O -0.91 1.40 -1.20; O -1.05 0.38 1.77; O 2.09 -0.66 -1.42; O 0.47 -1.80 1.86; O 2.71 0.54 1.08; O -1.01 2.92 0.89; Ta 0.14 3.15 -0.74; O 1.92 2.63 -0.67; O -3.21 0.81 0.33; Ta -1.17 -1.46 2.78; O -2.41 -0.54 -2.30; O 0.01 -1.88 -2.84; Ta -2.96 1.15 -1.48; O -1.44 -3.10 -0.85; Ta -2.33 2.04 1.83"}, "cell 2": {"from_its_crystal_eV": 0.25, "charge_correction_in_that_eV": 0.2, "film's_bonds_changed": {"broken": {"Ta–O": 2}, "made": {"Ta–O": 1}}, "neighbours_Å": "O 2.02, O 2.10, O 2.54", "guest's_Bader_charge_e": 1.57, "cell's_moment_μB": 1.0, "guest's_Hirshfeld_moment_μB": 0.54, "highest_filled_level": {"over_the_film's_valence_edge_eV": 2.01, "share_on_the_guest": 0.46}}, "cell 3": {"from_its_crystal_eV": 0.59, "charge_correction_in_that_eV": 0.15, "film's_bonds_changed": {"broken": {"Ta–O": 9}, "made": {"Ta–O": 12}}, "neighbours_Å": "O 1.95, O 2.03, O 2.10, O 2.28", "guest's_Bader_charge_e": 2.02, "cell's_moment_μB": 1.0, "guest's_Hirshfeld_moment_μB": 0.02, "atoms_within_3.6_Å_of_the_guest_xyz": "O 1.31 -1.10 -0.93; O 1.10 0.36 1.67; O -0.70 -1.86 0.65; O 1.37 1.80 -0.25; O -2.53 -0.11 1.22; O -0.66 -0.76 3.15; O 0.97 0.26 -3.23; Ta -2.75 1.76 0.91; Ta 2.00 2.31 1.63; Ta 1.86 -1.22 -2.72; Ta -2.12 -1.59 2.33; O -1.80 -1.33 -2.76"}}}, "+3": {"mean_from_its_crystal_eV": {"r²SCAN": -0.81, "r²SCAN+rVV10": -1.08, "PBEsol": -0.86}, "mean_from_the_free_atom_eV": {"r²SCAN": -3.35, "r²SCAN+rVV10": -3.87, "PBEsol": -3.96, "HSE06": -3.73, "DD-PBE0": -3.72}, "r²SCAN_lowest_sites": {"cell 1": {"charge_correction_in_that_eV": 0.47, "film's_bonds_changed": {"broken": {"Ta–O": 2}, "made": {"Ta–O": 2}}, "neighbours_Å": "O 1.95, O 1.98, O 2.02", "guest's_Bader_charge_e": 2.05, "cell's_moment_μB": 0}, "cell 2": {"from_its_crystal_eV": -0.99, "charge_correction_in_that_eV": 0.4, "film's_bonds_changed": {"broken": {"Ta–O": 1}, "made": {"Ta–O": 2}}, "neighbours_Å": "O 2.09, O 2.18, O 2.18, O 2.19, O 2.32", "guest's_Bader_charge_e": 2.11, "cell's_moment_μB": 0, "highest_filled_level": {"over_the_film's_valence_edge_eV": -0.2, "share_on_the_guest": 0.28}}, "cell 3": {"from_its_crystal_eV": -0.55, "charge_correction_in_that_eV": 0.47, "film's_bonds_changed": {"broken": {"Ta–O": 1}, "made": {"Ta–O": 2}}, "neighbours_Å": "O 2.05, O 2.07, O 2.12, O 2.32, O 2.58", "guest's_Bader_charge_e": 2.07, "cell's_moment_μB": 0, "highest_filled_level": {"over_the_film's_valence_edge_eV": 0.16, "share_on_the_guest": 0.27}, "atoms_within_3.6_Å_of_the_guest_xyz": "O -0.78 1.20 1.47; O -1.13 1.00 -1.42; O 1.31 1.47 -0.80; O -0.89 -1.62 -1.40; O -2.21 -1.07 0.79; O -0.24 -1.33 2.48; O 2.81 -0.54 0.29; O 1.92 1.20 1.93; O 1.11 -0.49 -2.77; Ta 0.56 1.57 -2.58; Ta -1.96 -0.10 2.48; Ta 0.54 1.95 2.91; Ta -2.72 -2.25 -0.65"}}}, "+4": {"mean_from_its_crystal_eV": {"r²SCAN": 0.47, "r²SCAN+rVV10": 0.2, "PBEsol": 0.43}, "mean_from_the_free_atom_eV": {"r²SCAN": -2.07, "r²SCAN+rVV10": -2.59, "PBEsol": -2.67, "HSE06": -2.59, "DD-PBE0": -2.56}, "r²SCAN_lowest_sites": {"cell 1": {"from_its_crystal_eV": 1.07, "charge_correction_in_that_eV": 0.81, "film's_bonds_changed": "none", "neighbours_Å": "O 2.02, O 2.06, O 2.08, O 2.60, O 2.64", "guest's_Bader_charge_e": 2.09, "cell's_moment_μB": 1.0, "atoms_within_3.6_Å_of_the_guest_xyz": "O 1.21 0.48 -1.55; O 0.35 1.84 0.85; O 1.76 -0.91 0.64; O 0.66 -2.14 -1.32; O -1.35 2.00 -1.07; O -2.01 -2.37 -0.35; O -3.03 0.07 -1.06; Ta 2.41 -1.35 -1.63; O -0.54 0.73 3.35; O -0.85 0.44 -3.38; O 1.97 0.66 2.87; Ta -1.56 3.15 0.53; Ta 1.89 2.49 1.75; O -2.29 2.08 1.82"}, "cell 2": {"from_its_crystal_eV": 0.52, "charge_correction_in_that_eV": 0.74, "film's_bonds_changed": {"broken": {"Ta–O": 1}, "made": {"Ta–O": 3}}, "neighbours_Å": "O 2.04, O 2.04, O 2.06, O 2.08, O 2.12", "guest's_Bader_charge_e": 2.48, "cell's_moment_μB": 1.0, "guest's_Hirshfeld_moment_μB": 0.4, "highest_filled_level": {"over_the_film's_valence_edge_eV": -0.21, "share_on_the_guest": 0.32}, "lowest_empty_level": {"over_the_film's_valence_edge_eV": 0.88, "share_on_the_guest": 0.36}, "atoms_within_3.6_Å_of_the_guest_xyz": "O -0.89 1.18 1.41; O -1.55 0.54 -1.21; O 1.18 -0.26 1.67; O -1.49 -1.19 0.82; O 0.53 1.86 -0.88; O 0.44 -2.91 0.20; O 2.95 0.64 -0.18; O 1.67 2.31 1.45; Ta 0.43 1.44 2.90; Ta -1.29 2.64 -1.48; Ta -2.48 -0.05 2.21; Ta 2.45 2.48 -0.44; O -0.83 -0.51 3.39; Ta -1.62 -3.13 0.37"}, "cell 3": {"from_its_crystal_eV": -0.19, "charge_correction_in_that_eV": 0.49, "film's_bonds_changed": {"broken": {"Ta–O": 8}, "made": {"Ta–O": 14}}, "neighbours_Å": "O 1.95, O 2.02, O 2.04, O 2.11, O 2.12", "guest's_Bader_charge_e": 2.52, "cell's_moment_μB": 1.0, "guest's_Hirshfeld_moment_μB": 0.37, "highest_filled_level": {"over_the_film's_valence_edge_eV": 1.23, "share_on_the_guest": 0.32}, "lowest_empty_level": {"over_the_film's_valence_edge_eV": 2.21, "share_on_the_guest": 0.3}, "atoms_within_3.6_Å_of_the_guest_xyz": "O 1.72 -0.78 0.46; O -0.04 0.90 1.81; O -1.15 -1.52 0.72; O 0.44 2.05 -0.28; O 0.26 -0.17 -2.09; O -2.93 0.22 0.77; O -0.34 -2.80 -1.49; Ta 0.99 2.70 1.60; Ta 1.09 -1.72 -2.65; O 2.70 1.73 1.40"}}}, "+5": {"mean_from_its_crystal_eV": {"r²SCAN": 0.46, "r²SCAN+rVV10": 0.21, "PBEsol": 0.52}, "mean_from_the_free_atom_eV": {"r²SCAN": -2.08, "r²SCAN+rVV10": -2.58, "PBEsol": -2.58, "HSE06": -2.86, "DD-PBE0": -2.8}, "r²SCAN_lowest_sites": {"cell 1": {"from_its_crystal_eV": 0.56, "charge_correction_in_that_eV": 1.14, "film's_bonds_changed": {"broken": {"Ta–O": 8}, "made": {"Ta–O": 7}}, "neighbours_Å": "O 1.91, O 1.93, O 1.96, O 1.98, O 2.01, O 2.18", "guest's_Bader_charge_e": 3.12, "cell's_moment_μB": 0, "atoms_within_3.6_Å_of_the_guest_xyz": "O 0.38 -0.90 1.64; O 1.29 1.42 0.16; O -1.78 -0.65 -0.48; O 0.64 -1.43 -1.21; O -1.16 1.43 0.79; O -0.30 0.68 -2.04; O 2.92 -0.57 -0.13; Ta -1.44 -1.10 -2.43; Ta -3.15 0.60 0.64; Ta -0.15 3.20 0.82; O -2.74 -0.73 1.97; Ta 2.54 -2.00 -1.27; O -0.34 3.29 -1.16; Ta 3.29 1.31 0.29"}, "cell 2": {"charge_correction_in_that_eV": 1.33, "film's_bonds_changed": {"broken": {"Ta–O": 5}, "made": {"Ta–O": 4}}, "neighbours_Å": "O 1.98, O 1.99, O 1.99, O 2.03, O 2.06, O 2.11", "guest's_Bader_charge_e": 3.08, "cell's_moment_μB": 0, "atoms_within_3.6_Å_of_the_guest_xyz": "O 0.18 -1.81 0.78; O 0.57 -0.67 -1.79; O -1.82 0.44 -0.69; O 0.12 1.97 -0.47; O -0.72 0.70 1.81; O 1.99 0.58 0.42; O -2.27 -1.60 1.51; O 1.30 -0.52 2.89; Ta -1.71 2.60 -1.07; O 2.87 -1.61 -0.42; Ta 2.00 2.66 0.25; Ta 0.45 1.25 3.26"}, "cell 3": {"from_its_crystal_eV": -0.56, "charge_correction_in_that_eV": 0.79, "film's_bonds_changed": {"broken": {"Ta–O": 8}, "made": {"Ta–O": 13}}, "neighbours_Å": "O 1.90, O 1.93, O 1.94, O 1.94, O 2.01", "guest's_Bader_charge_e": 3.04, "cell's_moment_μB": 0, "lowest_empty_level": {"over_the_film's_valence_edge_eV": 2.79, "share_on_the_guest": 0.24}}}}}, "doubts": ["Some of these results are doubtful; see the notes after them."], "notes_on_the_results": {"doubts": ["At charge 0 in cell 2, in r²SCAN, r²SCAN+rVV10, PBEsol, HSE06 and DD-PBE0, an electron lies in the film, away from the guest.", "At charge +2 in cell 3, in r²SCAN, r²SCAN+rVV10, PBEsol, HSE06 and DD-PBE0, an electron lies in the film, away from the guest.", "At charge +4 in cell 1, in r²SCAN, r²SCAN+rVV10 and PBEsol, a hole lies in the film, or in a new bond between its anions.", "At charge +4 in cell 1, in HSE06 and DD-PBE0, much of the spin lies in the film, away from the guest."]}, "run_times": ["the guest's starting places, by geometry alone, 3 runs: 6 to 8 s each on 4 vCPUs (AMD EPYC 9755).", "relaxations with a learned potential, and not DFT, 42 runs (106 atoms): 6 to 22 s each on one shared H100.", "relaxations at each charge, in r²SCAN at the searches' cutoff, in our DFT code, 3 runs (106 atoms): 169 to 236 s each on one H100.", "relaxations at each charge, in r²SCAN at the searches' cutoff, in our DFT code, 22 runs (106 atoms): 159 to 1,920 s each on 4 vCPUs (AMD EPYC 9755).", "single points in r²SCAN, then r²SCAN+rVV10, then PBEsol, with the search for lower states, in our DFT code, 24 runs (105 to 106 atoms): 105 to 1,037 s each on 8 vCPUs (AMD EPYC, AMD EPYC 9755).", "single points in HSE06, then DD-PBE0, with the search for lower states, in our DFT code, 3 runs (105 atoms): 15 to 18 s each on one H200.", "relaxations of the film with the guest taken out, in r²SCAN at the searches' cutoff, in our DFT code, 4 runs (105 atoms): 299 to 1,247 s each on 4 vCPUs (AMD EPYC 9755).", "single points in r²SCAN, with the search for lower states, in our DFT code, 4 runs (105 atoms): 149 to 587 s each on 8 vCPUs (AMD EPYC 9755).", "single points in HSE06, then DD-PBE0, with the search for lower states, in our DFT code, 21 runs (106 atoms): 17 to 60 s each on one H100.", "the free atom in r²SCAN, in our DFT code (1 atoms): 38 s on 8 vCPUs (AMD EPYC).", "the free atom in r²SCAN+rVV10, in our DFT code (1 atoms): 64 s on 8 vCPUs (AMD EPYC).", "the free atom in PBEsol, in our DFT code (1 atoms): 25 s on 8 vCPUs (AMD EPYC).", "the free atom in HSE06, in our DFT code (1 atoms): 30 s on 8 vCPUs (AMD EPYC).", "the free atom in DD-PBE0, in our DFT code (1 atoms): 101 s on 8 vCPUs (Intel Xeon).", "the guest's own crystal, relaxed in r²SCAN, in our DFT code (2 atoms): 23 s on 8 vCPUs (AMD EPYC).", "the guest's own crystal, relaxed in r²SCAN+rVV10, in our DFT code (2 atoms): 21 s on 8 vCPUs (AMD EPYC).", "the guest's own crystal, relaxed in PBEsol, in our DFT code (2 atoms): 15 s on 8 vCPUs (AMD EPYC)."]}